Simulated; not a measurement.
{"formula": "Pt5AuZn2", "space_group": "Pbam", "property": "plasma frequency and Fermi velocity", "method": {"name": "r²SCAN", "program": "The DFT code and BoltzTraP2 26.3.1", "known_error": "In our tests on 28 metals, its plasma frequencies missed the measured ones by 13% in the median and were mostly too high, most of all in the magnets Fe and FeSn, at 1.7 and 2.6 times the measured."}, "notes": ["BoltzTraP2 interpolated the bands from 2608 irreducible k-points. The sums over the Fermi surface are at 300 K, without spin–orbit coupling. The plasma frequency is Drude's, unscreened. All electrons are taken to have one mean free path λ, which isn't calculated. Correlations that make electrons heavier are left out."], "structure": {"cell": {"a": 5.52, "b": 11.04, "c": 3.955}, "sites": [["Pt", "2a", 0, 0, 0], ["Pt", "4g", 0.0073, 0.2483, 0], ["Pt", "4h", 0.2461, 0.8721, 0.5], ["Au", "2c", 0, 0.5, 0], ["Zn", "4h", 0.247, 0.1264, 0.5]], "relaxed_in": "r²SCAN", "starting_structure": "a calculated one from the Alexandria database"}, "values": {"plasma_frequency_eV": 4.51, "rms_fermi_velocity_1e5_m_per_s": 3.84, "resistivity_times_mean_free_path_1e-16_ohm_m2": 10.5, "lowest_plasma_frequency_eV": 4.09, "highest_plasma_frequency_eV": 4.8, "resistivity_times_mean_free_path_along_best_axis_1e-16_ohm_m2": 9.38, "resistivity_times_mean_free_path_along_worst_axis_1e-16_ohm_m2": 12.8}, "ground_state": {"method": "r²SCAN", "program": "dft", "energy_above_hull_meV_per_atom": 38, "magnetic_order": "none"}, "notes_on_the_results": {"notes": ["The plasma frequency is 4.80 eV along a, 4.61 along b and 4.09 along c, with a root mean square of 4.51. On their own k-mesh, these sums have 0.79 states per eV and atom at the Fermi level.", "The resistivity times λ is 9.38 × 10⁻¹⁶ Ω m² along a, 9.84 along b and 12.8 along c, with a harmonic mean of 10.5."]}, "run_times": {"this_property": ["r²SCAN single point with band energies, 13 runs (16 atoms, 180 k-points): from 12 s (bands at 159 k-points) to 67 s (bands at 652 k-points) on 16 vCPUs, summing to 8.7 min.", "BoltzTraP2, band interpolation and Boltzmann transport, 5 runs (16 atoms, 11 bands): from 6 s (64 irreducible k-points) to 66 s (2,608 irreducible k-points) on 4 vCPUs (AMD EPYC), summing to 1.8 min.", "Together these used 2.4 vCPU-hours."]}}